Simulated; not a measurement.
{"formula": "YPt2Zn3", "space_group": "Immm", "property": "electric field gradients and quadrupole couplings", "method": {"name": "r²SCAN", "program": "dft", "known_error": "These runs use's own PAW data, which differ from the ground state's."}, "notes": ["The gradients are for atoms at rest. Vzz is the tensor's principal value of largest size. A coupling is the size of eQVzz/h, for the isotope's tabulated quadrupole moment Q (Stone, IAEA, INDC(NDS)-0833, 2021). A site's number counts its element's sites in the structure's order.", "Spin–orbit coupling is left out, which can move the gradients at and beside Pt. In our tests it moved some heavy elements' by next to nothing, and Bi's in Bi₂Se₃ by over half."], "caution": "Some of these results are doubtful; see the notes after them.", "structure": {"cell": {"a": 3.811, "b": 8.515, "c": 13.131}, "sites": [["Y", "4i", 0, 0, 0.363], ["Pt", "4g", 0, 0.3383, 0], ["Pt", "4j", 0.5, 0, 0.1871], ["Zn", "4h", 0, 0.3561, 0.5], ["Zn", "8l", 0, 0.2068, 0.1741]], "relaxed_in": "r²SCAN", "starting_structure": "a calculated one from the Alexandria database"}, "values": {"sites": {"Y": {"Vzz_1e21_V_per_m2": 9.5, "asymmetry": 0.04}, "Pt1": {"Vzz_1e21_V_per_m2": 13.7, "asymmetry": 0.31, "Vzz_axis": "along a"}, "Pt2": {"Vzz_1e21_V_per_m2": -5.61, "asymmetry": 0.13, "Vzz_axis": "along b"}, "Zn1": {"Vzz_1e21_V_per_m2": -3.25, "asymmetry": 0.04, "isotope": "67Zn", "quadrupole_coupling_size_MHz": 9.58, "highest_NQR_line_MHz": 2.87}, "Zn2": {"Vzz_1e21_V_per_m2": -3.52, "asymmetry": 0.52, "isotope": "67Zn", "quadrupole_coupling_size_MHz": 10.4, "highest_NQR_line_MHz": 2.97}}}, "ground_state": {"method": "r²SCAN", "program": "dft", "energy_above_hull_meV_per_atom": 108, "magnetic_order": "none"}, "notes_on_the_results": {"notes": ["By Löwdin's projections in the DFT code, Pt1's d orbitals hold 9.27 electrons, and dxy + dx²−y² − (dxz + dyz)/2 − dz² is +0.01, with z along the axis of Vzz; Pt2's d orbitals hold 9.31 electrons, and dxy + dx²−y² − (dxz + dyz)/2 − dz² is −0.01, with z along the axis of Vzz. These counts move charge from anions to cations, so they compare only between sites with like neighbours, and to about 0.03 electron. A positive imbalance makes Vzz more positive, but uneven p orbitals, which aren't counted, often outweigh it.", "The gradient at Pt1 and Pt2 is what is left of large parts that cancel.", "At Y, Zn1 and Zn2, a coarser mesh of k-points may change the gradient by up to a quarter, or by 0.04 × 10²¹ V/m² where it is small.", "We haven't compared a gradient at Pt1 and Pt2 with measurement, so the known error doesn't cover it.", "The remaining notes are on the crystal's structure and ground state.", "The crystal lies 108 meV per atom above another structure of this formula, one from OQMD in space group P6/mmm."]}, "run_times": {"this_property": ["r²SCAN single point with electric field gradients (12 atoms, 864 k-points): 48 s on 4 vCPUs (Intel Xeon).", "r²SCAN single point with electric field gradients on a coarser k-mesh as a check (12 atoms, 432 k-points): 60 s on 4 vCPUs (Intel Xeon).", "r²SCAN single point (12 atoms, 432 k-points): 21 s on 16 vCPUs (Intel Xeon).", "Together these used 13 vCPU-minutes."]}}